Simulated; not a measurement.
{"formula": "EuPt4B", "space_group": "P6/mmm", "property": "magnetic ground state among collinear orders", "method": {"name": "r²SCAN", "program": "dft", "known_error": "On compounds whose moments are Eu's in our tests, it told rightly whether a magnet has a net moment or is an antiferromagnet in 40 of 65, gave a net moment to 25 of the 51 antiferromagnets, and gave moments to all 6 that have no magnetic order."}, "notes": ["The moments are spins alone, and a site's is that within a sphere whose radius is about 0.4 of its atom's shortest bond.", "A label such as Eu1 counts that element's sites, in the structure's order.", "The values with spin–orbit coupling rest on a further run, with no atom moved and the spins started along c. All the others leave it out.", "The polarisation is averaged over about 0.1 eV.", "Eu's filled 4f levels lie too high, and can add states of one spin at the Fermi level, so the polarisation may be far too large.", "r²SCAN puts Eu's filled 4f levels too high, which narrows the gap of a compound of divalent Eu or closes it, and its volume can be 5% too small. It also binds trivalent Eu too weakly, by about 0.6 eV for each Eu atom beyond its usual error, in our test against measurement.", "r²SCAN can choose the wrong magnetic order in a metal."], "caution": "Some of these results are doubtful; see the notes after them.", "structure": {"cell": {"a": 5.49, "c": 7.579}, "sites": [["Eu", "1a", 0, 0, 0], ["Eu", "1b", 0, 0, 0.5], ["Pt", "2c", "1/3", "2/3", 0], ["Pt", "6i", 0.5, 0, 0.301], ["B", "2d", "1/3", "2/3", 0.5]], "relaxed_in": "r²SCAN", "starting_structure": "a measured one from the Crystallography Open Database"}, "values": {"magnetic_order": "ferromagnetic", "kind_of_order_is_decided_in_this_method": false, "net_moment_μB_per_formula_unit": 6.69, "magnetisation_T": 0.79, "site_moments_μB": {"Eu1": 6.67, "Eu2": 6.68, "Pt1": -0.07}, "spin_polarisation_at_fermi_level_percent": 64, "with_spin_orbit": {"sizes_of_spin_moments_μB": {"Eu": 6.63}, "net_spin_moment_μB_per_formula_unit": 6.69}, "without_it_on_the_same_k_points": {"sizes_of_spin_moments_μB": {"Eu": 6.68}, "net_spin_moment_μB_per_formula_unit": 6.7}, "list_of_orders": [{"order": "parallel spins", "energy_meV_per_magnetic_atom": 0}, {"order": "spins opposed in half of the Eu1–Eu2 pairs at 3.79 Å, 2/3 of the Eu1–Eu1 pairs at 5.49 Å and none of the Eu2–Eu2 pairs at 5.49 Å", "energy_meV_per_magnetic_atom": 3.9}, {"order": "spins opposed in none of the Eu1–Eu2 pairs at 3.79 Å, 2/3 of the Eu1–Eu1 pairs at 5.49 Å and 2/3 of the Eu2–Eu2 pairs at 5.49 Å", "energy_meV_per_magnetic_atom": 4.5}, {"order": "spins opposed in all of the Eu1–Eu2 pairs at 3.79 Å, 2/3 of the Eu1–Eu1 pairs at 5.49 Å and 2/3 of the Eu2–Eu2 pairs at 5.49 Å", "energy_meV_per_magnetic_atom": 6.2}]}, "ground_state": {"method": "r²SCAN", "program": "dft", "energy_above_hull_meV_per_atom": 0}, "notes_on_the_results": {"notes": ["By their coarse meshes of k-points, the list's energies can be several meV off.", "The magnetic order is undecided, since the lowest states are too close to rank with confidence. One of them has opposed spins and no net moment, and the values are for another.", "This is the lowest state found from seven collinear starts. The list's distances and energies, per Eu, are from rougher runs with fewer k-points, on the structure relaxed from parallel spins. With the full k-points, and relaxed only where that promised a gain, the best other state of short period lies 5.0 meV per Eu higher. An order that turns over less often, as with two layers up and two down, lies closer to parallel spins, at +3.9 meV per Eu with the full k-points, but isn't counted as the best other state. The list leaves out further states, from +6.2 up."]}}